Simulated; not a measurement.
{"formula": "CaMg5Se6", "space_group": "C2/m", "property": "band gap", "method": {"name": "HSE06, without phonons or spin–orbit coupling, but for the values that name the coupling", "program": "dft", "known_error": "In our tests on 150 semiconductors to which it gave 1 to 4 eV, HSE06 missed the measured gap by 0.3 eV on average, and was up to about 1 eV too narrow in ionic ones."}, "notes": ["The change that spin–orbit coupling makes to the gap is from HSE06 made self-consistent with it.", "In our tests on 16 gaps under 4 eV, HSE06 with the coupling was 0.2 eV narrower than measured on average, and it can be 1 eV narrower in an ionic crystal.", "Coordinates of k are in the reciprocal axes of the conventional cell."], "structure": {"cell": {"a": 6.803, "b": 11.792, "c": 6.801, "beta": 109.43}, "sites": [["Ca", "2a", 0, 0, 0], ["Mg", "2d", 0, 0.5, 0.5], ["Mg", "4g", 0, 0.3321, 0], ["Mg", "4h", 0, 0.166, 0.5], ["Se", "4i", 0.259, 0, 0.7401], ["Se", "8j", 0.2409, 0.327, 0.7446]], "relaxed_in": "r²SCAN", "starting_structure": "a calculated one from the Alexandria database"}, "values": {"band_gap_eV": 3.03, "gap_type": "indirect", "valence_top_at": "Γ", "conduction_bottom_at": "zone-boundary point k = (0.5, 0.5, −0.5)", "least_direct_gap_eV": 3.37, "least_direct_gap_at": "Γ", "band_gap_with_spin_orbit_eV": 2.89, "least_direct_gap_with_spin_orbit_eV": 3.23}, "ground_state": {"method": "r²SCAN", "program": "dft", "energy_above_hull_meV_per_atom": 26, "band_gap_eV": 2.83, "magnetic_order": "none"}, "run_times": {"this_property": ["HSE06 single point with band energies, 2 runs (12 atoms): 17 s (3×3×3 k-mesh, bands at 5 k-points) and 27 s (36 k-points, bands at 3 k-points) on 16 vCPUs (AMD EPYC).", "r²SCAN+SOC single point with band energies (12 atoms, 3×3×3 k-mesh, with a search for the band edges over many further k-points): 13 s on 16 vCPUs (AMD EPYC).", "HSE06+SOC single point with band energies (12 atoms, 3×3×3 k-mesh, bands at 1 k-point): 92 s on 32 vCPUs (AMD EPYC).", "Together these used 64 vCPU-minutes."]}}